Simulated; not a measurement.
{"material": "amorphous Ti₀.₉Si₀.₁O₂ on 4H-SiC", "family": "amorphous insulators on GaN and silicon carbide", "design": {"channel": "4H-SiC", "host": "Ti", "guest": "Si", "share": 0.1, "nitrogen": 0}, "what": "one cell of amorphous Ti₀.₉Si₀.₁O₂", "formula": "Ti32O72Si4", "method": "Quenched from the melt with the learned potential PET-MAD, which also gave the vibrations, and relaxed with its cell in r²SCAN (our DFT code). The gap with vibrations is from one snapshot, so its difference from the gap at rest is noisy. A gap is at Γ. It passes over one filled level for every 20 anions, and up to as many empty ones that are spread over fewer than ten atoms. The number of empty levels that are passed over is 1 in r²SCAN, 0 in HSE06, and in dielectric-dependent PBE0 0 at rest and 1 in the snapshot. So those four gaps may not all end on the same level. With no empty level passed over in each, and the same filled ones, the gaps would be 3.43, 4.66, 5.42 and 5.05 eV. Our DFT code is version 0.2.0, and VASP is version 6.6.1, in our patched build r10. PET-MAD gives forces in two ways, as the gradient of its energy and by a quicker direct prediction, which needn't agree with it. This cell was quenched with the gradient, and the glasses in the method's own check against measurements with the direct forces. The optical permittivity is from r²SCAN in VASP.", "check_against_measurements": {"summary": "Barriers for holes were compared with 18 photoemission values from three groups, mostly of simple oxides on GaN. A change of insulator within one group's values was 0.63 eV off, against 1.03 eV for predicting no change, but among the metal oxides alone it was hardly better than predicting no change. Barriers for electrons failed the same check (1.6 eV off, no better than no change), and oxynitrides, the interface's own dipole and the other properties are unchecked.", "properties": {"barrier for holes": {"bar": "missed, with an error in a change of 0.63 eV, where 0.5 was allowed and predicting no change gives 1.03", "least_change_taken_as_resolved": "0.65 eV"}}, "failed": {"barrier for electrons": "an error in a change of 1.63 eV, against a bar of 0.50 and 1.60 for predicting no change"}}, "known_limit": "Against 12 measured cases on GaN and SiC, ten of this method's conduction edges were within about 0.8 eV, as often high as low. MgO's was about 3 eV too low, and that of an oxide of Al and Ti 1.5 eV too high. So a change in the barrier for electrons between insulators was no better than predicting none.", "caveats": ["By our own rule, a cell is partly crystallised if its cations' strongest Bragg peak is over half a perfect crystal's. Glassy ones have 0.15 to 0.4 of it, and some lie between.", "The hybrid's gaps of these glasses can miss those of real films by about 2 eV either way. Silica's is 9.9 eV against a measured 8.9 (Afanas'ev and Stesmans, 2000), and MgO's barriers on GaN are 2.3 eV for holes and 0.1 for electrons, against a measured 1.2 and 2.8 (Supardan and colleagues, 2019)."], "quench_ps": 14.4, "partly_crystallised": false, "density_g_cm3": 3.025, "optical_permittivity_zz": 4.005, "gap_ev": {"r2scan": 3.476, "hse06": 4.656, "dielectric_dependent_pbe0": 5.422, "dielectric_dependent_pbe0_with_vibrations": 5.14}, "cations": {"Si": {"anions_around": 4.0, "median_bond_angstrom": 1.622}, "Ti": {"anions_around": 5.062, "median_bond_angstrom": 1.891}}, "largest_force_left_ev_angstrom": 0.061, "structure_from_learned_potential": {"lattice_angstrom": [[11.546, 0.0, 0.0], [0.0, 11.546, 0.0], [0.0, 0.0, 11.546]], "sites_fractional": [["O", 0.2163, 0.7357, 0.4781], ["O", 0.0623, 0.1601, 0.0466], ["O", 0.265, 0.7899, 0.891], ["O", 0.0271, 0.3484, 0.8975], ["O", 0.8824, 0.9701, 0.1598], ["O", 0.3166, 0.2194, 0.9335], ["Ti", 0.699, 0.7097, 0.1585], ["Ti", 0.9084, 0.7303, 0.9408], ["Ti", 0.4393, 0.4777, 0.3969], ["O", 0.4792, 0.0155, 0.0506], ["Ti", 0.467, 0.1007, 0.1796], ["O", 0.5239, 0.7667, 0.9239], ["O", 0.4842, 0.7441, 0.6683], ["Ti", 0.1958, 0.7749, 0.044], ["Ti", 0.7478, 0.968, 0.5438], ["O", 0.2049, 0.0831, 0.8145], ["Ti", 0.9375, 0.2337, 0.9589], ["O", 0.8526, 0.1922, 0.0921], ["O", 0.8391, 0.8307, 0.5126], ["O", 0.2292, 0.5962, 0.6516], ["Ti", 0.3803, 0.2025, 0.5145], ["Ti", 0.2746, 0.5293, 0.7839], ["Ti", 0.2928, 0.2182, 0.7528], ["O", 0.6765, 0.9837, 0.377], ["O", 0.2866, 0.1691, 0.3815], ["O", 0.2826, 0.3761, 0.7608], ["Ti", 0.9078, 0.2071, 0.4626], ["O", 0.4496, 0.9384, 0.8298], ["O", 0.4311, 0.2515, 0.18], ["O", 0.2848, 0.0843, 0.1319], ["Si", 0.143, 0.6395, 0.549], ["O", 0.2174, 0.8616, 0.1841], ["O", 0.0955, 0.0663, 0.2677], ["O", 0.8222, 0.9503, 0.6907], ["Ti", 0.9582, 0.1, 0.1913], ["O", 0.92, 0.5445, 0.9093], ["Ti", 0.6787, 0.1608, 0.3727], ["O", 0.4197, 0.9954, 0.2941], ["O", 0.9072, 0.129, 0.8524], ["Si", 0.035, 0.4803, 0.8523], ["O", 0.6788, 0.01, 0.8937], ["O", 0.1945, 0.9697, 0.4337], ["O", 0.8759, 0.7236, 0.7762], ["Ti", 0.5036, 0.9805, 0.45], ["Ti", 0.5542, 0.9282, 0.9484], ["Ti", 0.9031, 0.4834, 0.6075], ["Si", 0.2514, 0.5123, 0.1727], ["O", 0.6433, 0.123, 0.2054], ["O", 0.8664, 0.1355, 0.3162], ["O", 0.7862, 0.3278, 0.9412], ["Ti", 0.8243, 0.9948, 0.8438], ["O", 0.0326, 0.71, 0.6006], ["Ti", 0.7684, 0.7036, 0.4251], ["Ti", 0.7371, 0.9491, 0.22], ["O", 0.8043, 0.6856, 0.0494], ["O", 0.6539, 0.8722, 0.1117], ["O", 0.6566, 0.5556, 0.8902], ["O", 0.5865, 0.4619, 0.3621], ["O", 0.5318, 0.1532, 0.4332], ["O", 0.6934, 0.3887, 0.1577], ["O", 0.7891, 0.4518, 0.7138], ["O", 0.2744, 0.4038, 0.0864], ["Ti", 0.0428, 0.431, 0.356], ["Ti", 0.2036, 0.1034, 0.994], ["O", 0.5691, 0.6401, 0.1099], ["O", 0.042, 0.8971, 0.7497], ["O", 0.35, 0.5147, 0.2729], ["O", 0.9001, 0.4423, 0.3058], ["O", 0.5635, 0.2428, 0.0035], ["O", 0.2226, 0.1938, 0.5901], ["O", 0.1285, 0.4839, 0.2375], ["Ti", 0.1495, 0.1429, 0.4529], ["Ti", 0.5227, 0.5934, 0.9624], ["O", 0.7377, 0.3018, 0.3852], ["O", 0.0606, 0.2699, 0.3869], ["O", 0.8779, 0.8848, 0.9371], ["O", 0.4319, 0.823, 0.4619], ["O", 0.7399, 0.6078, 0.2861], ["O", 0.4345, 0.5958, 0.5007], ["O", 0.0007, 0.1048, 0.5235], ["Ti", 0.2403, 0.992, 0.2609], ["O", 0.8353, 0.5892, 0.5055], ["O", 0.7675, 0.1274, 0.5181], ["Ti", 0.6941, 0.2586, 0.0723], ["O", 0.0845, 0.5316, 0.4776], ["Ti", 0.9331, 0.811, 0.6646], ["O", 0.6273, 0.7161, 0.4843], ["O", 0.163, 0.9499, 0.9778], ["O", 0.1538, 0.5442, 0.8853], ["O", 0.4218, 0.1991, 0.6792], ["O", 0.3992, 0.6094, 0.8423], ["Ti", 0.1809, 0.9231, 0.8113], ["Ti", 0.2818, 0.8742, 0.5245], ["Ti", 0.4114, 0.7871, 0.8027], ["Ti", 0.7325, 0.4422, 0.2975], ["O", 0.272, 0.8689, 0.6828], ["Si", 0.496, 0.7151, 0.5331], ["O", 0.916, 0.3497, 0.5372], ["O", 0.0214, 0.4863, 0.7133], ["O", 0.4712, 0.4512, 0.9913], ["O", 0.6026, 0.95, 0.5789], ["O", 0.0494, 0.738, 0.0089], ["O", 0.3945, 0.3529, 0.4824], ["Ti", 0.7793, 0.4686, 0.866], ["O", 0.2489, 0.6368, 0.1032], ["Ti", 0.3992, 0.3182, 0.0369], ["O", 0.3846, 0.0214, 0.5348], ["O", 0.7691, 0.8092, 0.2853]]}, "structure_after_r2scan": {"lattice_angstrom": [[11.609, -0.136, -0.305], [-0.136, 11.695, 0.104], [-0.305, 0.104, 11.315]], "sites_fractional": [["O", 0.2174, 0.7361, 0.4721], ["O", 0.0556, 0.156, 0.0388], ["O", 0.2656, 0.7903, 0.8955], ["O", 0.0143, 0.3512, 0.8942], ["O", 0.8797, 0.9717, 0.1729], ["O", 0.3115, 0.2237, 0.9352], ["Ti", 0.7007, 0.7133, 0.156], ["Ti", 0.9093, 0.7335, 0.9427], ["Ti", 0.4436, 0.4758, 0.4015], ["O", 0.4763, 0.0119, 0.0496], ["Ti", 0.467, 0.104, 0.1732], ["O", 0.5243, 0.7684, 0.9214], ["O", 0.4824, 0.7448, 0.6684], ["Ti", 0.2, 0.7782, 0.0478], ["Ti", 0.7522, 0.9614, 0.5423], ["O", 0.2073, 0.085, 0.8085], ["Ti", 0.9291, 0.2329, 0.9542], ["O", 0.8486, 0.1873, 0.0885], ["O", 0.8383, 0.8256, 0.513], ["O", 0.2228, 0.5974, 0.6531], ["Ti", 0.3921, 0.1977, 0.5206], ["Ti", 0.2676, 0.526, 0.7876], ["Ti", 0.2966, 0.2207, 0.7516], ["O", 0.6747, 0.9825, 0.3768], ["O", 0.2946, 0.1674, 0.3797], ["O", 0.2808, 0.3771, 0.7575], ["Ti", 0.9198, 0.2018, 0.4715], ["O", 0.4387, 0.9372, 0.827], ["O", 0.434, 0.2552, 0.1826], ["O", 0.2835, 0.0912, 0.1296], ["Si", 0.14, 0.6432, 0.5426], ["O", 0.2206, 0.8687, 0.1873], ["O", 0.0992, 0.0785, 0.2697], ["O", 0.8311, 0.9433, 0.6916], ["Ti", 0.9555, 0.1036, 0.195], ["O", 0.9164, 0.5449, 0.9172], ["Ti", 0.683, 0.1627, 0.3766], ["O", 0.4213, 0.001, 0.2922], ["O", 0.8935, 0.1328, 0.8432], ["Si", 0.0258, 0.4846, 0.8563], ["O", 0.6741, 0.0039, 0.8853], ["O", 0.2011, 0.9697, 0.4303], ["O", 0.8818, 0.7207, 0.7763], ["Ti", 0.5071, 0.9805, 0.4529], ["Ti", 0.5496, 0.9283, 0.9456], ["Ti", 0.8841, 0.4688, 0.6127], ["Si", 0.2479, 0.5123, 0.1686], ["O", 0.6434, 0.1246, 0.2062], ["O", 0.8684, 0.1473, 0.3173], ["O", 0.7779, 0.328, 0.9437], ["Ti", 0.8195, 0.9929, 0.843], ["O", 0.0333, 0.7132, 0.5903], ["Ti", 0.7642, 0.6983, 0.4273], ["Ti", 0.7327, 0.9498, 0.2222], ["O", 0.8043, 0.6905, 0.0495], ["O", 0.6531, 0.8734, 0.1061], ["O", 0.6562, 0.5624, 0.8885], ["O", 0.5867, 0.473, 0.3569], ["O", 0.54, 0.1488, 0.4406], ["O", 0.6912, 0.3868, 0.1568], ["O", 0.7737, 0.4445, 0.7183], ["O", 0.2777, 0.4124, 0.0784], ["Ti", 0.0459, 0.434, 0.3471], ["Ti", 0.1976, 0.1068, 0.9881], ["O", 0.5692, 0.6398, 0.1107], ["O", 0.0508, 0.8928, 0.7482], ["O", 0.3408, 0.506, 0.2804], ["O", 0.8982, 0.438, 0.3083], ["O", 0.5564, 0.2357, 0.0051], ["O", 0.2341, 0.1949, 0.587], ["O", 0.1206, 0.4803, 0.2176], ["Ti", 0.1563, 0.1475, 0.4443], ["Ti", 0.524, 0.5932, 0.9598], ["O", 0.7288, 0.3059, 0.3914], ["O", 0.0656, 0.2769, 0.3934], ["O", 0.8826, 0.8873, 0.9389], ["O", 0.4337, 0.8231, 0.457], ["O", 0.7475, 0.6089, 0.2839], ["O", 0.4347, 0.5944, 0.502], ["O", 0.0171, 0.0993, 0.5232], ["Ti", 0.2439, 0.9991, 0.262], ["O", 0.828, 0.5783, 0.506], ["O", 0.7794, 0.1201, 0.5194], ["Ti", 0.6901, 0.2561, 0.0736], ["O", 0.0883, 0.5357, 0.4653], ["Ti", 0.9394, 0.807, 0.6629], ["O", 0.6262, 0.7142, 0.4865], ["O", 0.1681, 0.9518, 0.9746], ["O", 0.1505, 0.5403, 0.8888], ["O", 0.4289, 0.202, 0.6908], ["O", 0.3932, 0.6114, 0.8443], ["Ti", 0.1905, 0.9247, 0.8097], ["Ti", 0.2861, 0.8713, 0.5213], ["Ti", 0.4055, 0.7836, 0.7997], ["Ti", 0.7302, 0.4437, 0.2992], ["O", 0.2732, 0.8622, 0.6811], ["Si", 0.4957, 0.7151, 0.5317], ["O", 0.916, 0.3336, 0.557], ["O", 0.0058, 0.4993, 0.714], ["O", 0.4786, 0.449, 0.9877], ["O", 0.61, 0.9451, 0.5831], ["O", 0.0526, 0.7386, 0.0126], ["O", 0.4135, 0.346, 0.4864], ["Ti", 0.7725, 0.4701, 0.8724], ["O", 0.2526, 0.6412, 0.1085], ["Ti", 0.3979, 0.3234, 0.0384], ["O", 0.3932, 0.0184, 0.5395], ["O", 0.762, 0.8095, 0.2892]]}, "run_times": ["r²SCAN and HSE06 on the channel's crystal in our DFT code (8 atoms): 8 s on 16 vCPUs (Intel Xeon).", "melt and quench of the insulator on the channel with PET-MAD, 10 runs (276 atoms): 779 to 1,885 s each on 16 vCPUs (AMD EPYC, Intel Xeon).", "r²SCAN relaxation of the stack in our DFT code, 10 runs (372 atoms): 188 to 739 s each on 16 vCPUs (AMD EPYC, Intel Xeon).", "melt, quench and vibrations of the glass with PET-MAD, on its energy's gradient, 6 runs (108 atoms): 4,303 to 5,772 s each on 4 vCPUs (AMD EPYC).", "r²SCAN relaxation of the glass in our DFT code, 6 runs (108 atoms): 199 to 371 s each on 16 vCPUs (AMD EPYC, Intel Xeon).", "levels of the glass in our DFT code, once with HSE06 and twice with dielectric-dependent PBE0, 6 runs (108 atoms): 349 to 1,099 s each on 16 vCPUs (AMD EPYC, Intel Xeon)."]}